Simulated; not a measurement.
{"formula": "CsAg2RuBr8", "space_group": "P-1", "property": "electric field gradients and quadrupole couplings", "method": {"name": "r²SCAN+rVV10", "program": "dft", "known_error": "In our tests on 74 crystals, none a known magnet or with a U, 83 quadrupole couplings lay typically 10% from the measured ones, but small ones can be far off, and in four salts with nearly degenerate d orbitals Fe's Mössbauer splittings were mostly 1.6 to 3 times too large."}, "notes": ["The gradients are for atoms at rest. Vzz is the tensor's principal value of largest size. A coupling is the size of eQVzz/h, for the isotope's tabulated quadrupole moment Q (Stone, IAEA, INDC(NDS)-0833, 2021). A site's number counts its element's sites in the structure's order.", "The gradients are those of the magnetic state, whose order, uneven filling of the orbitals or slight distortion can give a site a gradient or an asymmetry that the structure's symmetry forbids. Where it makes a site's atoms differ, the largest is given. An NQR line leaves out the hyperfine field of that order, which would split it.", "The remaining notes are on the crystal's structure and ground state.", "Without a U, r²SCAN+rVV10 can turn an insulating oxide or halide with moments into a metal.", "r²SCAN+rVV10 can give a metal moments that are too large, or that the real one lacks, and can choose the wrong order."], "caution": "Some of these results are doubtful; see the notes after them.", "values": {"sites": {"Cs": {"Vzz_1e21_V_per_m2": 5.5, "asymmetry": 0.51, "isotope": "133Cs", "quadrupole_coupling_size_MHz": 0.456, "highest_NQR_line_MHz": 0.095}, "Ag": {"Vzz_1e21_V_per_m2": -5.62, "asymmetry": 0.74}, "Ru": {"Vzz_1e21_V_per_m2": -6.0, "asymmetry": 0.56, "isotope": "101Ru", "quadrupole_coupling_size_MHz": 66.8, "highest_NQR_line_MHz": 19.0}, "Br1": {"Vzz_1e21_V_per_m2": 31.2, "asymmetry": 0.44, "Vzz_axis": "towards a neighbouring Ru", "isotope": "79Br", "quadrupole_coupling_size_MHz": 233, "highest_NQR_line_MHz": 120}, "Br2": {"Vzz_1e21_V_per_m2": 30.4, "asymmetry": 0.32, "Vzz_axis": "towards a neighbouring Ru", "isotope": "79Br", "quadrupole_coupling_size_MHz": 227, "highest_NQR_line_MHz": 115}, "Br3": {"Vzz_1e21_V_per_m2": 33.0, "asymmetry": 0.34, "Vzz_axis": "towards a neighbouring Ru", "isotope": "79Br", "quadrupole_coupling_size_MHz": 247, "highest_NQR_line_MHz": 126}, "Br4": {"Vzz_1e21_V_per_m2": -18.7, "asymmetry": 0.34, "Vzz_axis": "at 88° to its shortest bond (to Ag)", "isotope": "79Br", "quadrupole_coupling_size_MHz": 139, "highest_NQR_line_MHz": 71.1}}}, "structure": {"cell": {"a": 6.826, "b": 6.482, "c": 9.401, "alpha": 72.98, "beta": 80.11, "gamma": 62.54}, "sites": [["Cs", "1a", 0, 0, 0], ["Ag", "2i", 0.4233, 0.3361, 0.3274], ["Ru", "1b", 0, 0, 0.5], ["Br", "2i", 0.145, 0.6611, 0.7178], ["Br", "2i", 0.2081, 0.1828, 0.57], ["Br", "2i", 0.3194, 0.7901, 0.3413], ["Br", "2i", 0.3786, 0.305, 0.0704]], "relaxed_in": "r²SCAN+rVV10", "starting_structure": "a calculated one from the Alexandria database"}, "ground_state": {"method": "r²SCAN+rVV10", "program": "dft", "energy_above_hull_meV_per_atom": 68, "magnetic_order": "antiferromagnetic"}, "notes_on_the_results": {"notes": ["By Löwdin's projections, Br1's p orbital along the axis of Vzz holds 1.57 electrons, and the two across it 1.84 each on average; Br2's p orbital along the axis of Vzz holds 1.58 electrons, and the two across it 1.85 each on average; Br3's p orbital along the axis of Vzz holds 1.58 electrons, and the two across it 1.85 each on average. These counts move charge from anions to cations, so they compare only between sites with like neighbours, and to about 0.03 electron. In our tests such counts followed large changes of a gradient, but not always those of about 10%.", "At Cs, Ag and Ru, a coarser mesh of k-points may change the gradient by up to a quarter, or by 0.04 × 10²¹ V/m² where it is small.", "The remaining notes are on the crystal's structure and ground state.", "The crystal's relaxation moved far from the starting structure.", "Started from a learned potential's guess instead, DFT relaxes the crystal into another form, with space group P-1 and 29.17 Å³ per atom, which is 10 meV per atom lower, and which the energy above the hull doesn't count.", "The ground state leaves out spin–orbit coupling, which is strong on Ru, and can change or remove the moments, and with them the order and any gap."]}, "run_times": {"this_property": ["r²SCAN+rVV10 single point with electric field gradients, 2 runs (24 atoms, spin-polarised): 6.0 min (140 k-points) and 7.9 min (300 k-points) on 16 vCPUs (Intel Xeon).", "r²SCAN+rVV10 single point (24 atoms, 128 k-points, spin-polarised): 7.5 min on 16 vCPUs (Intel Xeon).", "Together these used 5.7 vCPU-hours."]}}